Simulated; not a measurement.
{"reaction": "[Zr(OH)₄(H₂O)₂] + C₅H₉NO₄ ⇌ [Zr(C₅H₈NO₄)(OH)₃(H₂O)] + 2 H₂O", "what": "Exchange of hydroxide, oxide or water for C₅H₉NO₄, to give Zr(IV) with 1 × L-glutamate, at a net charge of 0", "ligand": {"name": "L-glutamate", "as_a_neutral_molecule": "C₅H₉NO₄", "SMILES_without_its_movable_protons,_and_with_its_donors_numbered": "[NH2:1][C@@H](CCC([O-:4])=[O:5])C([O-:2])=[O:3]"}, "about": "An equilibrium in water at 25 °C and infinite dilution, of the sort that decides what wet etches, cleans and polishes dissolve and keep in solution. A complex here has one central atom, and is given in its lowest form found, with whatever number of bound waters that has. Ions and ligands are crossed to fill series, so many of these species would really precipitate, polymerise or react further, or form too slowly to be seen, and none of that is considered.", "series": ["Exchange of hydroxide, oxide or water for C₅H₉NO₄, to give M(IV) with 1 × L-glutamate, at a net charge of 0", "Exchange of hydroxide, oxide or water for L, with a charge of 0, to give Zr(IV) with 1 × L, at a net charge of 0", "Exchange of hydroxide, oxide or water for C₅H₉NO₄, to give Zr(IV) with n × L-glutamate, at a net charge of 0", "Exchange of hydroxide, oxide or water for C₅H₉NO₄, to give Zr(IV) with 1 × L-glutamate, at a net charge of q"], "method": {"solvent": "There are two models of the water, both inside a continuum. The fuller one gives each solute 12 explicit outer waters, beyond any that are bound to its centre. The other has no outer waters. The continuum has no hydrogen bonds, and hydrates small or highly charged ions too weakly, so without outer waters a reaction that neutralises charge is often too favourable by many powers of ten.", "structures": "The learned potential OrbMol-v2, with a cheap continuum and corrections from DFT, searched the number of bound waters, the donors, the protons' places, the shape and the conformation. The lowest forms were then relaxed in B3LYP-D4 by PySCF, in C-PCM water with SMD's radii, with def2-SVP on H to F, def2-TZVP on heavier atoms (less the main groups' f functions), and diffuse functions on N, chalcogens and halogens. They were ranked by their free energy in ωB97M-V, the main method, less 8 kJ/mol for each bound water, which is our estimate of its gain from outer waters. The lowest was given outer waters, as were any close second and any likely form with one or two more bound waters, which may last only among outer ones. The lowest of those was then taken, by that method and the potential's vibrations, or by DFT's own where those were in doubt. It's used in every method. The model with no outer waters uses the form from which that cluster was begun, which needn't be its own lowest. Except under its clusters, a species is described below as it is with no outer waters.", "outer_waters": "The learned potential searched about 250 arrangements of the outer waters on that form, and B3LYP-D4 relaxed the whole of the likeliest cluster in which the solute keeps its protons and ligands. Its vibrations are from one-sided differences of DFT's forces, less the potential's estimate of their anharmonic error. A solute X has the chemical potential of X(H₂O)₁₂, less that of (H₂O)₁₂ at a twelfth of the liquid's concentration. One minimum so stands for the liquid's many arrangements. Bound waters may come off as it relaxes, which leaves more than 12 outer ones, and those further ones are subtracted at water's own chemical potential. The solute's conformation isn't searched again among the waters, so it may keep an inner hydrogen bond that they would really open. A free ligand, or an ion with only water's ligands, usually has the mean of two or three independent searches. Any CCSD(T) value with outer waters is ωB97M-V's, plus what CCSD(T) changes in the reaction without them, in which each proton is for this counted as H₃O⁺ less H₂O. There is none if a species has another form among the waters.", "free_energies": "All methods share the terms for nuclear motion: a rigid rotor with B3LYP-D4's unscaled harmonic vibrations, from differences of its forces, with Grimme's free-rotor entropy for modes under about 100 cm⁻¹. Small imaginary wavenumbers, which waters' nearly free turns often give, count as real. The terms include the spin's multiplicity and the symmetry number, which for a complex and its clusters is that of its donors on the nearest ideal polyhedron, halved if it's chiral and its ligand isn't. A linear complex has the whole molecule's, if that is larger. Other forms, conformers and orbital degeneracy aren't counted. Solutes are at 1 mol/L, and water is the pure liquid.", "stand_ins": "So it searched again, with a closed-shell element standing in for the centre, for the outer waters of [Zr(OH)₄(H₂O)₂], and for the outer waters of [Zr(C₅H₈NO₄)(OH)₃(H₂O)]. DFT relaxed both results with the real element, and the second was taken if it was clearly lower or a new form.", "open_forms": "Where one of the free ligand's lowest forms was closed by a hydrogen bond from an acidic OH, its open conformers were searched too, and the lowest was also given outer waters, unless it lay far higher.", "energies": "Final energies are single points by PySCF, in the def2-TZVPD basis with density fitting, in SMD's continuum of water at 25 °C, with SMD18's radii for Br and I and at least 2 Å for each metal. Elements past Kr have def2's scalar-relativistic core potentials, and there is no other relativity, no spin–orbit coupling and no counterpoise correction. The second continuum is C-PCM, with 1.2 times the van der Waals radii (1.32 Å for H, and at least 2.4 Å for metals) and no surface tensions. The values in a vacuum are on the same structures. There most ions with two or more negative charges don't bind their last electrons, which only the basis holds in. ", "water": "With outer waters, a water molecule's chemical potential is the step from (H₂O)₁₂ to (H₂O)₁₃, by the means of about 16 searches of each. Without them, it's that of one molecule in the continuum, at 55.34 mol/L.", "properties": "Charges, spins and Wiberg's bond orders are of ωB97M-V's orbitals in SMD, in intrinsic atomic orbitals that are built on the free atoms' Hartree–Fock orbitals. The frontier levels are that calculation's too, where the lowest empty one is often a diffuse state, and the dipole is about the centre of mass.", "tests": "Of 464 species that were searched again with twice the starts, 13 came out over 14 kJ/mol lower with outer waters, which is 2.5 powers of ten in a constant, and 13 as much higher. The largest fall was 25 kJ/mol. Of 925 searches of outer waters on ions that had several, 1 ended over 25 kJ/mol above their middle one, or the lower of two. Such a stray is left out, but wouldn't be noticed in a complex with a ligand, which nearly always has only one. In 189 reactions with no outer waters, ωB97M-V/def2-QZVPPD was 2.9 kJ/mol from the main method on average (4.2% of their free energies' mean size). In 189 reactions with no outer waters, ωB97M-V by Psi4 was 0.9 kJ/mol from the main method on average (1.3% of their free energies' mean size).", "runs": "The runs below include those on rival forms, whose warnings needn't apply to the forms that are used."}, "results": [{"model": "with 12 outer waters", "equation": "[Zr(OH)₄(H₂O)₂] + C₅H₉NO₄ ⇌ [Zr(C₅H₈NO₄)(OH)₃(H₂O)] + 2 H₂O", "known_error": "We found too few measured constants of this sort to check it. As a rough guide, this is the check of our binding constants. Against 553 binding constants that were measured, or follow from measured constants, ωB97M-V's values with 12 outer waters were 2.5 powers of ten off on average (50% of their mean size), with a mean error of +1.8.", "scatter": "Independent searches of one solute's outer waters scatter by about 6 kJ/mol, which here is a standard deviation of about 1.3 in the value.", "log₁₀ K of exchange": {"ωB97M-V": 5.0, "PBE0-D3(BJ)": 6.0, "r²SCAN-D4": 4.5}, "agreement": "The 3 methods agree in sign, and span 1.5, or 30% of ωB97M-V's value. They share the structures and the model of the water, whose errors aren't in that spread."}, {"model": "with no outer waters", "equation": "[Zr(OH)₄(H₂O)₂] + C₅H₉NO₄ ⇌ [Zr(C₅H₈NO₄)(OH)₃(H₂O)] + 2 H₂O", "known_error": "We found too few measured constants of this sort to check it. As a rough guide, this is the check of our binding constants. Against 553 binding constants that were measured, or follow from measured constants, ωB97M-V's values with no outer waters were 9.3 powers of ten off on average (185% of their mean size), with a mean error of +9.3.", "log₁₀ K of exchange": {"ωB97M-V": 9.0, "PBE0-D3(BJ)": 8.9, "r²SCAN-D4": 8.9, "LC-ωPBE-D3(BJ)": 9.7}, "agreement": "The 4 methods agree in sign, and span 0.8, or 9% of ωB97M-V's value. They share the structures and the model of the water, whose errors aren't in that spread.", "in_another_continuum": {"ωB97M-V in C-PCM": 10.9}}], "free_energy's_parts_kJ_per_mol": {"ωB97M-V energy in a vacuum": -136.0, "ωB97M-V SMD solvation": 77.6, "B3LYP-D4 nuclear motion, with spin and symmetry": 7.1, "total with no outer waters": -51.2, "ωB97M-V change to the model with outer waters": 22.6, "total with 12 outer waters": -28.6}, "species": [{"species": "[Zr(OH)₄(H₂O)₂]", "spin": "singlet", "coordination_number": 6, "shape": "distorted octahedral", "opposite_each_other": ["H₂O and OH", "H₂O and OH", "OH and OH"], "bonds_to_the_centre": [{"donor": "OH", "B3LYP-D4_lengths_Å": [2.015, 2.015, 2.033, 2.061], "ωB97M-V_bond_orders": [0.83, 0.83, 0.79, 0.7]}, {"donor": "H₂O", "B3LYP-D4_lengths_Å": [2.362, 2.386], "ωB97M-V_bond_orders": [0.27, 0.25]}], "ωB97M-V_charges_e": {"Zr": 1.71, "H₂O, on average": 0.15, "OH, on average": -0.51}, "most_positive_proton": {"on": "O", "ωB97M-V_charge_e": 0.434, "B3LYP-D4_bond_length_Å": 0.97}, "ωB97M-V_levels_eV": {"highest filled": -10.62, "lowest empty": 0.563}, "ωB97M-V_dipole_D": 12.21, "ωB97M-V_SMD_solvation_energy_kJ_per_mol": -176.8, "B3LYP-D4_zero_point_energy_kJ_per_mol": 250.1, "symmetry_number": 2, "searched": {"relaxations by the learned potential": 264, "constitutions ranked by DFT": 14, "forms that DFT began to relax": 6}, "other_forms": [{"form": "[Zr(OH)₄(H₂O)]", "spin": "singlet", "shape": "trigonal bipyramidal", "donors": {"OH": 4, "H₂O": 1}, "free_energy_above_it_with_no_outer_waters_kJ_per_mol": {"ωB97M-V": 7.4, "PBE0-D3(BJ)": 0.7, "r²SCAN-D4": 7.3, "LC-ωPBE-D3(BJ)": 3.1}}, {"form": "[Zr(OH)₄(H₂O)₃]", "spin": "singlet", "shape": "capped octahedral", "donors": {"H₂O": 3, "OH": 4}, "free_energy_above_it_with_no_outer_waters_kJ_per_mol": {"ωB97M-V": 27.1, "PBE0-D3(BJ)": 32.0, "r²SCAN-D4": 24.3, "LC-ωPBE-D3(BJ)": 34.2}}], "its_clusters_with_outer_waters": [{"hydrogen_bonds_given_to_the_outer_waters": 7, "hydrogen_bonds_taken_from_them": 5, "ωB97M-V_charge_on_them_e": 0.01, "B3LYP-D4_bonds_to_the_centre_Å": {"OH": [2.018, 2.043, 2.054, 2.1], "H₂O": [2.294, 2.315]}, "ωB97M-V_chemical_potential_less_that_with_no_outer_waters_kJ_per_mol": -18.4}, {"hydrogen_bonds_given_to_the_outer_waters": 7, "hydrogen_bonds_taken_from_them": 4, "ωB97M-V_charge_on_them_e": 0.1, "B3LYP-D4_bonds_to_the_centre_Å": {"OH": [2.018, 2.028, 2.04, 2.074], "H₂O": [2.307, 2.366]}, "ωB97M-V_chemical_potential_less_that_with_no_outer_waters_kJ_per_mol": -4.7}, {"hydrogen_bonds_given_to_the_outer_waters": 8, "hydrogen_bonds_taken_from_them": 7, "ωB97M-V_charge_on_them_e": -0.05, "B3LYP-D4_bonds_to_the_centre_Å": {"OH": [2.003, 2.031, 2.077, 2.115], "H₂O": [2.304, 2.339]}, "ωB97M-V_chemical_potential_less_that_with_no_outer_waters_kJ_per_mol": -9.5}]}, {"species": "C₅H₉NO₄", "spin": "singlet", "the_ligands'_movable_protons_are_on": {"amine N": 1, "carboxyl O (like atom 4)": 1}, "most_positive_proton": {"on": "O", "ωB97M-V_charge_e": 0.432, "B3LYP-D4_bond_length_Å": 0.977}, "ωB97M-V_most_negative_donor's_charge_e": -0.75, "ωB97M-V_levels_eV": {"highest filled": -9.943, "lowest empty": 0.902}, "ωB97M-V_dipole_D": 13.66, "ωB97M-V_SMD_solvation_energy_kJ_per_mol": -165.8, "B3LYP-D4_zero_point_energy_kJ_per_mol": 400.9, "symmetry_number": 1, "searched": {"relaxations by the learned potential": 660, "constitutions ranked by DFT": 9, "forms that DFT began to relax": 22}, "other_forms": [{"form": "C₅H₉NO₄", "spin": "singlet", "the_ligands'_movable_protons_are_on": {"amine N": 1, "carboxyl O (like atom 4)": 1}, "conformation": "closed by a hydrogen bond from an acidic OH to another of its oxygens", "free_energy_above_it_with_no_outer_waters_kJ_per_mol": {"ωB97M-V": -6.1, "PBE0-D3(BJ)": -8.2, "r²SCAN-D4": -10.0, "LC-ωPBE-D3(BJ)": -8.2}}], "forms_compared_with_outer_waters": {"about": "Each is from its own search, and as DFT left it. Their free energies are by ωB97M-V and the learned potential's vibrations, and are unsure by about 10 kJ/mol. ", "forms": [{"form": "C₅H₉NO₄", "spin": "singlet", "the_ligands'_movable_protons_are_on": {"amine N": 1, "carboxyl O (like atom 4)": 1}, "free_energy_kJ_per_mol": 0}, {"form": "C₅H₉NO₄", "spin": "singlet", "the_ligands'_movable_protons_are_on": {"amine N": 1, "carboxyl O (like atom 4)": 1}, "conformation": "closed by a hydrogen bond from an acidic OH to another of its oxygens", "free_energy_kJ_per_mol": 15}]}, "its_clusters_with_outer_waters": [{"hydrogen_bonds_given_to_the_outer_waters": 2, "hydrogen_bonds_taken_from_them": 6, "ωB97M-V_charge_on_them_e": -0.13, "ωB97M-V_chemical_potential_less_that_with_no_outer_waters_kJ_per_mol": -8.9}, {"hydrogen_bonds_given_to_the_outer_waters": 3, "hydrogen_bonds_taken_from_them": 5, "ωB97M-V_charge_on_them_e": -0.08, "ωB97M-V_chemical_potential_less_that_with_no_outer_waters_kJ_per_mol": -9.2}, {"hydrogen_bonds_given_to_the_outer_waters": 3, "hydrogen_bonds_taken_from_them": 7, "ωB97M-V_charge_on_them_e": -0.12, "ωB97M-V_chemical_potential_less_that_with_no_outer_waters_kJ_per_mol": -19.9}]}, {"species": "[Zr(C₅H₈NO₄)(OH)₃(H₂O)]", "spin": "singlet", "coordination_number": 6, "shape": "distorted octahedral", "opposite_each_other": ["H₂O and OH", "OH and carboxyl O (like atom 2) of C₅H₈NO₄", "OH and carboxyl O (like atom 4) of C₅H₈NO₄"], "bonds_to_the_centre": [{"donor": "carboxyl O (like atom 4) of C₅H₈NO₄", "B3LYP-D4_lengths_Å": [2.17], "ωB97M-V_bond_orders": [0.45]}, {"donor": "carboxyl O (like atom 2) of C₅H₈NO₄", "B3LYP-D4_lengths_Å": [2.2], "ωB97M-V_bond_orders": [0.41]}, {"donor": "OH", "B3LYP-D4_lengths_Å": [1.993, 1.997, 2.052], "ωB97M-V_bond_orders": [0.89, 0.87, 0.71]}, {"donor": "H₂O", "B3LYP-D4_lengths_Å": [2.333], "ωB97M-V_bond_orders": [0.3]}], "ωB97M-V_charges_e": {"Zr": 1.7, "C₅H₈NO₄": -0.43, "OH, on average": -0.46, "H₂O": 0.11}, "the_ligands'_movable_protons_are_on": {"amine N": 1}, "most_positive_proton": {"on": "O", "ωB97M-V_charge_e": 0.43, "B3LYP-D4_bond_length_Å": 0.97}, "ωB97M-V_levels_eV": {"highest filled": -10.346, "lowest empty": 0.693}, "ωB97M-V_dipole_D": 14.34, "ωB97M-V_SMD_solvation_energy_kJ_per_mol": -203.5, "B3LYP-D4_zero_point_energy_kJ_per_mol": 535.1, "symmetry_number": 1, "searched": {"relaxations by the learned potential": 264, "constitutions ranked by DFT": 32, "forms that DFT began to relax": 9}, "other_forms": [{"form": "[Zr(C₅H₇NO₄)(OH)₂(H₂O)₂]", "spin": "singlet", "shape": "pentagonal bipyramidal", "donors": {"amine N of C₅H₇NO₄": 1, "carboxyl O (like atom 4) of C₅H₇NO₄": 1, "carboxyl O (like atom 2) of C₅H₇NO₄": 1, "H₂O": 2, "OH": 2}, "free_energy_above_it_with_no_outer_waters_kJ_per_mol": {"ωB97M-V": 5.3, "PBE0-D3(BJ)": 10.1, "r²SCAN-D4": 13.7, "LC-ωPBE-D3(BJ)": 6.5}}, {"form": "[Zr(C₅H₇NO₄)(OH)₂(H₂O)]", "spin": "singlet", "shape": "octahedral", "donors": {"amine N of C₅H₇NO₄": 1, "carboxyl O (like atom 4) of C₅H₇NO₄": 1, "carboxyl O (like atom 2) of C₅H₇NO₄": 1, "OH": 2, "H₂O": 1}, "free_energy_above_it_with_no_outer_waters_kJ_per_mol": {"ωB97M-V": 0.2, "PBE0-D3(BJ)": 0.6, "r²SCAN-D4": 8.0, "LC-ωPBE-D3(BJ)": -2.7}}], "B3LYP-D4_harmonic_wavenumbers_cm⁻¹": "39 55 62 86 102 110 123 136 157 166 173 183 185 195 209 217 220 244 254 270 281 300 316 322 334 355 374 463 494 500 539 553 562 572 596 630 650 739 783 815 852 907 916 965 999 1039 1079 1093 1148 1206 1226 1326 1328 1354 1384 1414 1422 1434 1458 1515 1578 1588 1599 1609 1655 2948 3066 3072 3120 3125 3133 3297 3444 3500 3796 3814 3844 3847", "B3LYP-D4_atoms_Å": "Zr 0.000 0.000 0.000; N -0.173 -1.181 3.645; C 0.772 -2.291 3.296; C 0.052 -3.620 2.995; C -1.062 -3.619 1.933; C -0.602 -3.070 0.597; O -1.024 -1.891 0.293; O 0.193 -3.704 -0.124; C 1.752 -1.865 2.184; O 2.805 -2.503 2.083; O 1.416 -0.885 1.433; H -1.000 -1.540 4.139; H -0.506 -0.594 2.831; H 1.384 -2.461 4.191; H 0.837 -4.338 2.717; H -0.384 -3.981 3.939; H -1.388 -4.661 1.797; H -1.925 -3.034 2.279; O 1.374 1.356 -0.512; O -1.421 0.560 -1.280; O 1.058 -1.481 -1.459; O -0.844 0.738 1.719; H 0.284 -0.518 4.283; H 2.340 1.350 -0.555; H -2.313 0.234 -1.456; H 2.019 -1.398 -1.561; H 0.879 -2.409 -1.151; H -1.762 1.044 1.713", "forms_compared_with_outer_waters": {"about": "Each is from its own search, and as DFT left it. Their free energies are by ωB97M-V and the learned potential's vibrations, and are unsure by about 10 kJ/mol. ", "forms": [{"form": "[Zr(C₅H₈NO₄)(OH)₃(H₂O)]", "spin": "singlet", "shape": "octahedral", "donors": {"carboxyl O (like atom 4) of C₅H₈NO₄": 1, "carboxyl O (like atom 2) of C₅H₈NO₄": 1, "OH": 3, "H₂O": 1}, "the_ligands'_movable_protons_are_on": {"amine N": 1}, "free_energy_kJ_per_mol": 0}, {"form": "[Zr(C₅H₇NO₄)(OH)₂(H₂O)₂]", "spin": "singlet", "shape": "pentagonal bipyramidal", "donors": {"amine N of C₅H₇NO₄": 1, "carboxyl O (like atom 4) of C₅H₇NO₄": 1, "carboxyl O (like atom 2) of C₅H₇NO₄": 1, "H₂O": 2, "OH": 2}, "free_energy_kJ_per_mol": 8}]}, "its_clusters_with_outer_waters": [{"hydrogen_bonds_given_to_the_outer_waters": 6, "hydrogen_bonds_taken_from_them": 6, "ωB97M-V_charge_on_them_e": 0.02, "B3LYP-D4_bonds_to_the_centre_Å": {"carboxyl O (like atom 2) of C₅H₈NO₄": [2.2], "carboxyl O (like atom 4) of C₅H₈NO₄": [2.205], "OH": [1.976, 2.036, 2.071], "H₂O": [2.265]}, "ωB97M-V_chemical_potential_less_that_with_no_outer_waters_kJ_per_mol": -18.9}], "the_first_cluster's_B3LYP-D4_atoms_Å": "Zr 0.000 0.000 0.000; N 0.054 -0.947 3.825; C 1.018 -2.032 3.486; C 0.350 -3.409 3.302; C -0.849 -3.517 2.340; C -0.538 -3.016 0.944; O -1.012 -1.856 0.628; O 0.191 -3.674 0.179; C 1.894 -1.621 2.288; O 2.996 -2.180 2.165; O 1.441 -0.736 1.491; H -0.800 -1.282 4.317; H -0.274 -0.437 2.989; H 1.699 -2.125 4.341; H 1.144 -4.104 2.992; H 0.009 -3.744 4.293; H -1.125 -4.580 2.279; H -1.709 -2.966 2.739; O 1.335 1.360 -0.717; O -1.511 0.476 -1.180; O 0.941 -1.552 -1.355; O -0.693 1.056 1.641; H 0.521 -0.228 4.427; H 2.151 1.536 -0.195; H -2.448 0.648 -0.964; H 1.913 -1.473 -1.609; H 0.787 -2.457 -0.987; H -1.247 1.841 1.437; O 1.484 1.052 5.191; H 0.981 1.551 5.852; H 1.507 1.632 4.386; O 1.470 2.284 2.788; H 1.320 3.237 2.578; H 0.696 1.815 2.379; O -3.009 -0.470 2.101; H -2.581 -1.191 1.595; H -2.272 0.184 2.119; O 0.037 3.821 -0.479; H 0.498 2.956 -0.596; H -0.853 3.583 -0.141; O -4.005 1.049 0.005; H -4.949 1.002 -0.206; H -3.855 0.440 0.767; O 4.562 -0.675 0.414; H 4.239 0.225 0.644; H 4.039 -1.267 1.003; O -2.628 -1.463 4.691; H -2.965 -0.828 5.341; H -2.895 -1.098 3.814; O 3.460 -1.193 -2.048; H 3.306 -0.325 -2.489; H 3.901 -0.980 -1.187; O 3.473 1.828 0.999; H 3.974 2.652 0.910; H 2.815 1.987 1.726; O 2.538 1.195 -3.129; H 2.043 1.324 -2.275; H 3.124 1.963 -3.199; O 0.991 4.835 1.873; H 0.692 4.525 0.978; H 1.798 5.345 1.709; O -2.386 3.136 0.767; H -2.815 3.758 1.372; H -3.090 2.512 0.470"}], "run_times": ["a search by a learned potential (OrbMol-v2, with a cheap continuum), with single points by B3LYP-D4 in C-PCM water in PySCF, 2 runs (3 to 21 atoms): 18 to 189 s each on 8 vCPUs (AMD EPYC).", "relaxation of the likeliest forms by B3LYP-D4 in C-PCM water, in PySCF, 4 runs (18 to 19 atoms): 296 to 462 s each on 8 vCPUs (AMD EPYC, Intel Xeon).", "a search by a learned potential (OrbMol-v2, with a cheap continuum), with single points and forces by B3LYP-D4 in C-PCM water in PySCF (21 atoms): 198 s on 8 vCPUs (Intel Xeon).", "relaxation of the likeliest forms by B3LYP-D4 in C-PCM water, in PySCF (3 atoms): 17 s on 4 vCPUs (AMD EPYC).", "vibrations by B3LYP-D4 in C-PCM water, in PySCF, 2 runs (3 to 12 atoms): 5 to 289 s each on 4 vCPUs (AMD EPYC).", "def2-TZVPD single points in PySCF, in four functionals in SMD water, and in ωB97M-V also in C-PCM and a vacuum, 8 runs (3 to 19 atoms): 11 to 468 s each on 4 vCPUs (AMD EPYC, Intel Xeon).", "vibrations by B3LYP-D4 in C-PCM water, in PySCF, 7 runs (15 to 28 atoms): 193 to 2,210 s each on 16 vCPUs (AMD EPYC, Intel Xeon).", "a search for forms with more bound waters by a learned potential (OrbMol-v2, with a cheap continuum), with single points by B3LYP-D4 in C-PCM water in PySCF, 2 runs (21 to 34 atoms): 81 to 279 s each on 8 vCPUs (AMD EPYC, Intel Xeon).", "a search of outer waters by a learned potential (OrbMol-v2, with a cheap continuum), 11 runs (51 to 64 atoms): 812 to 1,737 s each on 32 vCPUs (AMD EPYC, Intel Xeon).", "relaxation with outer waters by B3LYP-D4 in C-PCM water, in PySCF, 12 runs (51 to 55 atoms): 538 to 1,032 s each on 16 vCPUs (AMD EPYC, Intel Xeon).", "a search of outer waters by a learned potential (OrbMol-v2, with a cheap continuum), with a closed-shell stand-in for the centre, 5 runs (51 to 64 atoms): 748 to 2,281 s each on 32 vCPUs (AMD EPYC, Intel Xeon).", "vibrations with outer waters by B3LYP-D4 in C-PCM water, in PySCF, 16 runs (51 to 64 atoms): 1,407 to 5,946 s each on 32 vCPUs (AMD EPYC, Intel Xeon).", "def2-TZVPD single points in PySCF, in three functionals in SMD water, 9 runs (51 to 55 atoms): 867 to 1,632 s each on 16 vCPUs (AMD EPYC, Intel Xeon).", "a search by a learned potential (OrbMol-v2, with a cheap continuum), with single points by B3LYP-D4 in C-PCM water in PySCF, 2 runs (19 atoms): 212 to 236 s each on 16 vCPUs (AMD EPYC).", "a search by a learned potential (OrbMol-v2, with a cheap continuum), with single points and forces by B3LYP-D4 in C-PCM water in PySCF, 2 runs (19 to 37 atoms): 283 to 1,157 s each on 16 vCPUs (AMD EPYC).", "relaxation of the likeliest forms by B3LYP-D4 in C-PCM water, in PySCF (31 atoms): 983 s on 16 vCPUs (AMD EPYC).", "def2-TZVPD single points in PySCF, in four functionals in SMD water, and in ωB97M-V also in C-PCM and a vacuum, 4 runs (25 to 31 atoms): 684 to 1,358 s each on 8 vCPUs (AMD EPYC, Intel Xeon).", "relaxation with outer waters by B3LYP-D4 in C-PCM water, in PySCF, 4 runs (64 atoms): 1,010 to 1,753 s each on 32 vCPUs (AMD EPYC).", "def2-TZVPD single points in PySCF, in three functionals in SMD water, 2 runs (64 atoms): 1,246 to 1,540 s each on 32 vCPUs (AMD EPYC)."]}